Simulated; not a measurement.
{"formula": "BeSe", "space_group": "P6_3mc", "property": "point defect", "of": {"defect": "Se vacancy"}, "method": {"name": "r²SCAN supercell at one k-point, searched from several starting structures in PBEsol, corrected for its size, and set against HSE06's band edges", "program": "VASP 6.6.1, with our DFT code for the band edges and the permittivity, and pydefect 0.10.1 for the correction", "known_error": "Seven anion vacancies' levels were 0.6 eV from measured ones on average; formation energies were 0.5 eV off for Schottky and Frenkel pairs, nearly all in halides, and a like calculation of neutral oxygen vacancies was 0.8 eV off."}, "notes": ["Charges from +2 to −4 were calculated, in a supercell of 56 atoms whose images lie 9.6 Å apart. There, at one mean-value k-point, away from Γ, VASP relaxed 23 defect structures with PBEsol, and then, with r²SCAN, the best at each charge that the defect held. A relaxation stops, often at its first step in the second functional, once it is predicted to gain under 4 meV more in the first or 8 meV in the second, and that gain is counted. One that runs out of steps may have up to 50 meV left. The size correction (after Kumagai and Oba) uses a static permittivity of 7.3 to 7.7 by axis.", "The remaining notes are on the crystal's structure and ground state.", "The gap in r²SCAN is typically 20 to 30% too narrow, by our tests."], "caution": "Some of these results are doubtful; see the notes after them.", "values": {"host_band_gap_eV": 4.12, "stable_charges": [2, 1, 0, -2], "further_charges_may_be_stable": true, "transition_levels": [{"charges": "+2/+1", "above_valence_band_eV": 1.66, "below_conduction_band_eV": 2.47}, {"charges": "+1/0", "above_valence_band_eV": 1.71, "below_conduction_band_eV": 2.41}, {"charges": "0/-2", "above_valence_band_eV": 3.31, "below_conduction_band_eV": 0.81}], "formation_energy_with_fermi_level_at_valence_band_top_eV": {"+2": -0.02, "+1": 1.64, "0": 3.35, "-1": 6.74, "-2": 9.97}, "formation_energy_with_fermi_level_in_mid_gap_eV": 3.35, "growth_for_these_energies": {"favours_the_defect": "most", "chemical_potentials_from_elements_at_0_K_eV": {"Se": -1.86}, "in_equilibrium_with": ["elemental Be"]}, "opposite_growth": {"chemical_potentials_from_elements_at_0_K_eV": {"Se": 0.0}, "in_equilibrium_with": ["elemental Se"], "adds_to_formation_energy_eV": 1.86}, "unpaired_electrons": {"+2": 0, "+1": 1, "0": 0, "-2": 0}, "capture_of_a_carrier": {"charge_before": 1, "captures": "electron", "zero_phonon_line_eV": 2.41, "relaxation_energy_eV": 0.82, "mean_phonon_energy_meV": 31, "huang_rhys_factor": 26.1, "classical_barrier_to_nonradiative_capture_eV": 0.77, "emission_peak_if_radiative_eV": 1.59, "emission_width_at_300_K_eV": 0.51}}, "structure": {"cell": {"a": 3.64, "c": 6.004}, "sites": [["Be", "2b", "1/3", "2/3", 0], ["Se", "2b", "1/3", "2/3", 0.3738]], "relaxed_in": "r²SCAN", "starting_structure": "a calculated one from the Alexandria database"}, "ground_state": {"method": "r²SCAN", "program": "our DFT code", "energy_above_hull_meV_per_atom": 7, "magnetic_order": "none"}, "notes_on_the_results": {"notes": ["Aligned by the mean electrostatic potential, HSE06's valence-band top lies 0.32 eV below r²SCAN's, and its conduction-band bottom 0.09 eV above r²SCAN's, whose gap is 3.71 eV with the supercell's settings. Unless it is said below, a deep level stays put while those edges move, so its depth changes by that edge's shift.", "The level (0/−2) takes more than one electron at once, but there the charge −1 lies 0.08 eV higher, so near that a negative U isn't shown.", "At a charge of +2, its 4 nearest Be (at first 2.24 Å away) move about 0.55 Å outwards. At a charge of +1, with one unpaired electron and 61% of the atoms' spin on four Be, its 4 nearest Be (at first 2.24 Å away) move about 0.25 Å outwards. At a charge of 0, its 4 nearest Be (at first 2.24 Å away) move about 0.2 Å inwards. At a charge of −2, one Be atom nearby moves 2.1 Å, into the empty site, and then has 3 Be at 2.04 to 2.29 Å. At a charge of −3, with one unpaired electron and 79% of the atoms' spin on three Be, one Be atom nearby moves 2.3 Å, into the empty site, and then has 3 Be at 2.04 to 2.11 Å.", "At a charge of +1 the defect can capture an electron from the conduction-band bottom, which frees 2.41 eV. The atoms then move, by 3.2 amu^½ Å in mass-weighted distance, and give 0.82 eV to phonons, so the emission peaks at 1.59 eV. Of that relaxation, 0.09 eV is the correction for the cell's size, mostly for the ions' polarisation beyond it. The motion and its forces are only those within the cell. By the forces that set off that motion, the phonons' mean energy is 31 meV, and so the Huang–Rhys factor is 26. That makes the band 0.38 eV wide at half its height in the cold, and 0.51 eV at 300 K. The two states' parabolas cross 0.77 eV up, which is the classical barrier to capture without light. Any error in HSE06's gap passes into these energies. Stiff modes rule the phonons' mean energy, so the Huang–Rhys factor is a lower bound. In our tests in GaN, this method's emission peaks were 0.15 to 0.9 eV too low.", "At a charge of −3 the defect has more electrons than its kind usually holds. The extra electrons may be trapped on the host's atoms beside it, and no run shows whether they would be lower if trapped far away.", "A charge more negative than −2 would be unusual for this defect, and isn't counted. Whether a charge more negative than −2 is stable isn't known, since that turns on an energy that this method can't give.", "These numbers aren't settled, and are only for information. With the Fermi level at the valence-band top, the formation energy came out at 13.79 eV at a charge of −3 and 19.01 eV at −4. Counted from the valence-band top, the runs put the level (−2/−3) at 3.82 eV.", "With the Fermi level less than 0.01 eV above the valence-band top its energy is below zero, so it would form until it had pushed the Fermi level back.", "The charge +1 is stable by only 0.03 eV, which is within this method's error, so it may not be stable at all. At a charge of −2 and −3 it has in effect become Be on Se's site beside a vacancy of Be. No barrier to that change was calculated, so a plain vacancy may persist, with other levels. Only the nearest neighbours are listed, so longer bonds may be left out. HSE06 often makes so wide a gap too narrow, by a few tenths of an eV or, in the widest, by over 2 eV, so levels may lie further from one edge or both than is given, and one just inside the true gap may be missed. The edges' error also passes into the formation energies of charged states, and of those with a shallow or localised carrier.", "The remaining notes are on the crystal's structure and ground state.", "The crystal lies 7 meV per atom above another structure of this formula, one from the Materials Project in space group F-43m."]}, "run_times": {"this_property": ["Our DFT code, r²SCAN single point (4 atoms, 196 k-points): 4 s on 4 vCPUs (Intel Xeon).", "Our DFT code, HSE06 single point with band energies (4 atoms, 75 k-points, bands at 4 k-points): 7 s on 16 vCPUs (AMD EPYC).", "Our DFT code, r²SCAN single point with band energies (4 atoms, 320 k-points, bands at 4 k-points): 4 s on 4 vCPUs (Intel Xeon).", "Our DFT code, r²SCAN DFPT Γ-point phonons, permittivity and Born charges with their ground state (4 atoms, 196 k-points, further k-points of its own for the field's response): 19 s on 4 vCPUs (AMD EPYC).", "pydefect, finite-size charge corrections, 25 runs: 2 to 4 s each on 4 vCPUs, summing to 78 s.", "Its runs, timed or not, include those on the perfect crystal, and any on an element, but not those behind its hull of competing phases."]}}